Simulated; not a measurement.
{"formula": "LaRh3B", "space_group": "Pm-3m", "property": "electron–phonon coupling and superconductivity", "method": {"name": "An attempt at harmonic phonons and their coupling to the electrons by linear response in r²SCAN, without spin–orbit coupling, and then at the isotropic Eliashberg equations, with an assumed μ* of 0.13, the conventional value (arXiv:cond-mat/9604124), which we take at the phonons' root mean square energy", "program": "dft", "known_error": "In our tests on 39 superconductors it gave 0.3 to 5.5 times the measured transition temperature, and typically 1.3 times, on 20 its λ was typically 1.5 times the value inferred from experiment, and a few metals that hardly superconduct, or don't, got transitions of up to 12 K."}, "notes": ["The DFT code relaxed the crystal again in r²SCAN, where its volume is the same. Linear response gave its harmonic phonons and their coupling to the electrons, on a mesh that stands for a supercell 13 Å wide. The electrons' smearing of 0.4 eV, with which the phonons were calculated, can hide a weak charge-density wave. For the sums over the Fermi surface, the phonons and their coupling were interpolated onto a much denser mesh."], "caution": "Some of these results are doubtful; see the notes after them.", "values": {"electron_phonon_coupling_lambda": null, "superconducting_temperature_K": null}, "structure": {"cell": {"a": 4.258}, "sites": [["La", "1a", 0, 0, 0], ["Rh", "3c", 0, 0.5, 0.5], ["B", "1b", 0.5, 0.5, 0.5]], "relaxed_in": "r²SCAN", "starting_structure": "a measured one from the Crystallography Open Database"}, "measured": ["The measured Sommerfeld coefficient is 15 mJ/K² per mole of formula units, at low temperatures, from the heat capacity, on a polycrystal (Joshi et al., arXiv:0909.0460, 2009).", "A measured coefficient includes the enhancement of the electrons' mass by phonons and by spin fluctuations."], "ground_state": {"method": "r²SCAN", "program": "dft", "energy_above_hull_meV_per_atom": 0, "magnetic_order": "ferromagnetic", "kind_of_order_is_decided_in_this_method": false}, "notes_on_the_results": {"notes": ["No value is given. The ground state has moments, which a run in PBEsol didn't keep, and this calculation is of the crystal without them.", "The run's numbers follow all the same. They may be far off.", "Coupling: λ = 0.30, with 0.87 states per eV per atom at r²SCAN's Fermi level. The density of states is averaged over much less than 0.1 eV, and a mean over that range differs from it. The phonons that couple have a logarithmic mean of 14.6 meV and a root mean square of 23.0 meV, so λ⟨ω²⟩ = 160 meV². That product goes inversely as the mass of the atoms that move, so it weighs light atoms most, and compares the strength of scattering only between crystals of like masses. The highest phonon is 72.5 meV.", "Phonons under 15.2 meV give half of λ. By wavevector, the 46% of the zone that couples most strongly gives half. The three lowest of the 15 branches give 39%. By the atoms that move, La gives 0.07, Rh gives 0.21 and B gives 0.03.", "Transition: the isotropic Eliashberg equations give none down to 0.1 K with an assumed repulsion of μ* = 0.13, or even 0.10.", "The coupling makes the electrons 1 + λ = 1.30 times as heavy, and with that their heat capacity over the temperature is γ = 13.37 mJ/(mol K²) per formula unit. The bands alone give a plasma energy of E = 4.1 eV and a Fermi speed of v = 0.34 × 10⁶ m/s, in the mean over directions. With no isotropic transition, no gap, penetration depth or coherence length is given.", "With an eighth of the points on the mesh for the Fermi surface, λ comes out 1% higher. The full mesh's density of states is within 3% of the converged one. The phonons' own mesh wasn't refined. The phonons were calculated directly at none of the wavevectors that would double the primitive cell, so an instability there could be missed.", "The Fermi level lies on a narrow peak, where the density of states is 36% above its mean over about 0.2 eV either way. The smeared phonons don't feel that peak, and scattering would wash it out, so λ may be too high.", "The remaining notes are on the crystal's structure and ground state.", "The magnetic order is undecided, since the lowest states are too close to rank with confidence. DFT often gives a metal weak moments that the real one lacks, so this one's may not be real."]}, "run_times": {"this_property": ["r²SCAN single point, 2 runs (5 atoms): 4 s (108 k-points) and 5 s (1,024 k-points) on 4 vCPUs (AMD EPYC).", "r²SCAN relaxation (5 atoms, 500 k-points, 4 steps): 7 s on 4 vCPUs (AMD EPYC).", "r²SCAN DFPT electron–phonon coupling with its ground state, Boltzmann resistivity and Eliashberg equations (5 atoms, 9×9×9 k-mesh, 3×3×3 q-mesh, 24×24×24 fine k- and q-mesh): 3.6 min on 16 vCPUs (AMD EPYC).", "Together these used 58 vCPU-minutes."]}}